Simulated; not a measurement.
{"formula": "Ba3Au3Zn8", "space_group": "C2/m", "property": "electric field gradients and quadrupole couplings", "method": {"name": "r²SCAN", "program": "dft", "known_error": "These runs use's own PAW data, which differ from the ground state's."}, "notes": ["The gradients are for atoms at rest. Vzz is the tensor's principal value of largest size. A coupling is the size of eQVzz/h, for the isotope's tabulated quadrupole moment Q (Stone, IAEA, INDC(NDS)-0833, 2021). A site's number counts its element's sites in the structure's order.", "Spin–orbit coupling is left out, which can move the gradients at and beside Au. In our tests it moved some heavy elements' by next to nothing, and Bi's in Bi₂Se₃ by over half."], "caution": "Some of these results are doubtful; see the notes after them.", "structure": {"cell": {"a": 17.855, "b": 4.476, "c": 9.363, "beta": 121.14}, "sites": [["Ba", "2a", 0, 0, 0], ["Ba", "4i", 0.2814, 0, 0.291], ["Au", "2c", 0, 0, 0.5], ["Au", "4i", 0.3665, 0, 0.7262], ["Zn", "4i", 0.1109, 0, 0.4011], ["Zn", "4i", 0.1147, 0, 0.8206], ["Zn", "4i", 0.3579, 0, 0.0133], ["Zn", "4i", 0.4953, 0, 0.3287]], "relaxed_in": "r²SCAN", "starting_structure": "a calculated one from the Alexandria database"}, "values": {"sites": {"Ba1": {"Vzz_1e21_V_per_m2": 6.71, "asymmetry": 0.64, "isotope": "137Ba", "quadrupole_coupling_size_MHz": 38.3, "highest_NQR_line_MHz": 20.4}, "Ba2": {"Vzz_1e21_V_per_m2": 3.65, "asymmetry": 0.7, "isotope": "137Ba", "quadrupole_coupling_size_MHz": 20.9, "highest_NQR_line_MHz": 11.2}, "Au1": {"Vzz_1e21_V_per_m2": -5.35, "asymmetry": 0.47, "Vzz_axis": "at 66° to its shortest bond (to Zn)", "isotope": "197Au", "quadrupole_coupling_size_MHz": 70.7, "highest_NQR_line_MHz": 36.6}, "Au2": {"Vzz_1e21_V_per_m2": 28.7, "asymmetry": 0.87, "Vzz_axis": "at 87° to its shortest bond (to Zn)", "isotope": "197Au", "quadrupole_coupling_size_MHz": 380, "highest_NQR_line_MHz": 213}, "Zn1": {"Vzz_1e21_V_per_m2": 9.34, "asymmetry": 0.28, "isotope": "67Zn", "quadrupole_coupling_size_MHz": 27.6, "highest_NQR_line_MHz": 8.14}, "Zn2": {"Vzz_1e21_V_per_m2": 8.98, "asymmetry": 0.24, "isotope": "67Zn", "quadrupole_coupling_size_MHz": 26.5, "highest_NQR_line_MHz": 7.85}, "Zn3": {"Vzz_1e21_V_per_m2": 7.28, "asymmetry": 0.55, "isotope": "67Zn", "quadrupole_coupling_size_MHz": 21.5, "highest_NQR_line_MHz": 6.12}, "Zn4": {"Vzz_1e21_V_per_m2": -2.56, "asymmetry": 0.54, "isotope": "67Zn", "quadrupole_coupling_size_MHz": 7.55, "highest_NQR_line_MHz": 2.16}}}, "ground_state": {"method": "r²SCAN", "program": "dft", "energy_above_hull_meV_per_atom": 83, "magnetic_order": "none"}, "notes_on_the_results": {"notes": ["By Löwdin's projections in the DFT code, Au1's d orbitals hold 9.75 electrons, and dxy + dx²−y² − (dxz + dyz)/2 − dz² is +0.01, with z along the axis of Vzz; Au2's d orbitals hold 9.73 electrons, and dxy + dx²−y² − (dxz + dyz)/2 − dz² is −0.01, with z along the axis of Vzz. These counts move charge from anions to cations, so they compare only between sites with like neighbours, and to about 0.03 electron. A positive imbalance makes Vzz more positive, but uneven p orbitals, which aren't counted, often outweigh it.", "The gradient at Au1 and Au2 is less sure than the known error says. Those of linear gold(I) were 11 to 38% too small, and those of square-planar gold(III) up to 1.9 mm/s off, most of all where the measured one is near zero.", "At Ba1, Ba2, Zn1, Zn2, Zn3 and Zn4, a coarser mesh of k-points may change the gradient by up to a quarter, or by 0.04 × 10²¹ V/m² where it is small.", "Where the asymmetry is near 1, Vzz's sign and axis say little."]}, "run_times": {"this_property": ["r²SCAN single point with electric field gradients (14 atoms, 675 k-points): 34 s on 16 vCPUs (Intel Xeon).", "r²SCAN single point with electric field gradients on a coarser k-mesh as a check (14 atoms, 288 k-points): 64 s on 4 vCPUs (Intel Xeon).", "r²SCAN single point (14 atoms, 288 k-points): 46 s on 16 vCPUs (Intel Xeon).", "Together these used 26 vCPU-minutes."]}}